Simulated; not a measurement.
{"formula": "Zr2Pd9Ag", "space_group": "P4/mmm", "property": "optical response and colour of a metal", "method": {"name": "r²SCAN", "program": "dft", "known_error": "In our tests on 21 metals, its reflectance near 633 nm missed the measured one by 4 percentage points in the median, but by 19 to 28 in copper, TiN and AuAl₂, and in an earlier test by 38 in VN."}, "notes": ["The spectrum is that of independent particles, without local fields or spin–orbit coupling. The free electrons' damping isn't calculated, but taken as 0.1 eV. The transitions between bands are smeared by 0.1 eV, and their lifetimes, which would smooth peaks and dips, are left out.", "A reflectance is a flat surface's at normal incidence, and the colour is that of its mirror reflection in daylight. They and ε are means over polarisations. The film is free-standing and has that mean ε, and the sunlight is AM1.5G. The sphere is far smaller than the wavelength, and a value for a range is a mean over photon energy.", "The lowest plasmon is taken as the first energy at which ε₁ rises through zero with an ε₂ under 2, or under 5 if that zero is sharp. The strongest peak of energy loss can lie far higher. Over 8 eV ε₁ often grazes zero, so the plasmon can be many eV wide, and another zero could have counted. Its energy hasn't been tested against measurement."], "structure": {"cell": {"a": 3.992, "c": 11.946}, "sites": [["Zr", "2g", 0, 0, 0.3278], ["Pd", "1c", 0.5, 0.5, 0], ["Pd", "2e", 0, 0.5, 0.5], ["Pd", "2h", 0.5, 0.5, 0.3358], ["Pd", "4i", 0, 0.5, 0.17], ["Ag", "1a", 0, 0, 0]], "relaxed_in": "r²SCAN", "starting_structure": "a calculated one from the Alexandria database"}, "values": {"unscreened_plasma_energy_of_free_electrons_eV": 3.85, "least_unscreened_plasma_energy_over_polarisations_eV": 1.97, "polarisation_of_plasmon_and_onset": "across c", "lowest_plasmon_eV": 8.88, "interband_onset_eV": null, "reflectance_percent": {"450 nm": 59, "550 nm": 65, "633 nm": 59, "650 nm": 58}, "permittivity_at_633_nm": {"ε1": 20, "ε2": 38}, "interband_ε2": {"0.5 eV": 42, "0.75 eV": 40, "1 eV": 16, "1.25 eV": 12, "1.5 eV": 14, "2 eV": 38, "3 eV": 17, "5 eV": 7.5}, "colour_CIELAB": {"L*": 84, "a*": -7, "b*": 3, "C*": 7}, "sunlight_absorbed_by_an_opaque_piece_percent": 43, "daylight_through_a_10_nm_film_percent": 9, "width_of_hyperbolic_range_eV": 0.09, "absorption_of_a_small_sphere_in_water_um2_per_um3": {"400 to 700 nm": 10, "700 to 1350 nm": 4.5}, "mean_interband_ε2_from_800_to_2500_nm": 24}, "ground_state": {"method": "r²SCAN", "program": "dft", "energy_above_hull_meV_per_atom": 1, "magnetic_order": "none"}, "notes_on_the_results": {"notes": ["The free electrons' plasma energy is 3.85 eV (4.5 across c and 2.0 along c). The plasmon is given for light polarised across c, where the crystal conducts best. That polarisation's ε₁ first rises through zero at 1.04 eV, but with an ε₂ of 12 that is too damped to count as a plasmon. The lowest zero that is sharp, or has little loss, is the plasmon at 8.88 eV.", "Up to 8 eV, the mean ε₂ of the transitions between bands has a local peak of 45 at 2.2 eV. For light polarised across c, the ε₂ of the transitions between bands is already over 1 at 0.3 eV, the lowest energy that is looked at, so no onset is given. A clear window, in which it stays under 1 just above the plasmon, is looked for only where the plasmon lies under 5 eV.", "Between 0.5 and 5 eV, a small sphere of it in water absorbs with its most prominent peak at 1.04 eV, where its cross-section for each volume is 7.1 μm² per μm³ and ε is 0.24 + 12i for the polarisation that absorbs most. By 5 eV that cross-section has risen further, to 71. The sphere's plasmon needs ε₁ near −3.5 and a small ε₂.", "From 0.40 eV to 0.49 eV the crystal is hyperbolic: ε₁ is negative for one polarisation and positive for another, and in both larger in size than ε₂. The loss matters least at 0.44 eV, where ε is −75 + 60i across c and 52 + 49i along c. Its lower end is set by the positive ε₁, and just beyond it ε is 45 + 46i along c. Its upper end is set by the positive ε₁, and just beyond it ε is 56 + 57i along c."]}, "run_times": {"this_property": ["r²SCAN single point with independent-particle optics (12 atoms, 324 k-points, 162-point k-mesh for the optics, 217 bands, k·p interpolation between the k-points): 3.4 min on 4 vCPUs (AMD EPYC)."]}}